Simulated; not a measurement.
{"formula": "Ta2O5", "space_group": "C2/c", "property": "point defect", "of": {"defect": "H on O's site", "site": ["O", "8f", 0.1103, 0.4452, 0.975]}, "method": {"name": "HSE06 supercell at one k-point, with the atoms relaxed from where r²SCAN left them after a search in PBEsol, and corrected for its size, with r²SCAN's changes of energy in a larger supercell of 168 atoms", "program": "VASP 6.6.1, with our DFT code for the band gap and the permittivities, and pydefect 0.10.1 for the correction", "known_error": "This sort of defect wasn't checked systematically, but donors' levels deeper than 0.1 eV were 0.3 eV from measured ones on average, and anion vacancies' 0.5 eV; those tests had no larger supercell and no relaxation in the hybrid. This method failed a later check on impurities of many sorts, though it would have passed without the cases in Ge. It missed 11 of 52 measured levels, and we allowed at most a fifth. With each missed one put at a band edge, it was off by 17% of the gap on average, and a guess of mid-gap by 24%. That leaves out 54 more, which it hadn't settled or hadn't been run for. Of the 33 in hosts other than Ge it missed 2, and was off by 9%, against that guess's 24%."}, "notes": ["Only the nearest neighbours are listed, so longer bonds may be left out. An element's sites are numbered in the order in which the structure lists them.", "In such a compound of Ta, HSE06's gap may be too wide as well as too narrow, and the levels' depths err with it.", "The remaining notes are on the crystal's structure and ground state.", "In a wide-gap oxide of Ti, V, Nb, Ta, Mo or W, the gap in r²SCAN is typically 0 to 15% below the measured edge of absorption, by our tests."], "caution": "Some of these results are doubtful; see the notes after them.", "structure": {"cell": {"a": 12.82, "b": 4.867, "c": 5.534, "beta": 103.83}, "sites": [["Ta", "8f", 0.1403, 0.2463, 0.2653], ["O", "4e", 0, 0.1032, 0.25], ["O", "8f", 0.1103, 0.4452, 0.975], ["O", "8f", 0.2049, 0.0707, 0.6276]], "relaxed_in": "r²SCAN", "starting_structure": "a calculated one from the Open Quantum Materials Database"}, "values": {"host_band_gap_eV": 4.7, "stable_charges": [1, 0], "further_charges_may_be_stable": true, "transition_levels": [{"charges": "+1/0", "above_valence_band_eV": 4.33, "below_conduction_band_eV": 0.37}], "capture_of_a_carrier": {"charge_before": 0, "captures": "hole", "zero_phonon_line_eV": 4.33, "relaxation_energy_eV": 0.75, "mean_phonon_energy_meV": 95, "huang_rhys_factor": 7.9, "classical_barrier_to_nonradiative_capture_eV": 4.27, "emission_peak_if_radiative_eV": 3.58, "emission_width_at_300_K_eV": 0.65}}, "ground_state": {"method": "r²SCAN", "program": "our DFT code", "energy_above_hull_meV_per_atom": 0, "magnetic_order": "none"}, "notes_on_the_results": {"notes": ["Charges from +1 to −1 were calculated, in a supercell of 70 atoms whose images lie 9.7 Å apart. There, at one mean-value k-point, away from Γ, VASP relaxed 30 defect structures with PBEsol, and then, with r²SCAN, the best at each charge that the defect held. A relaxation stops, often at its first step in the second functional, once it is predicted to gain under 4 meV more in the first or 8 meV in the second, and that gain is counted. One that runs out of steps may have up to 50 meV left. The size correction (after Kumagai and Oba) uses a static permittivity of 20 to 47 by axis. Each of three sites of O had its own search through the charges. The numbers here are for the site O2, on which the defect costs least in r²SCAN, to within 0.05 eV, at a charge of 0.", "VASP then relaxed the perfect cell and two of the defect's structures in HSE06, on the same lattice. The perfect cell's atoms moved by up to 0.04 Å, which gained 0.08 eV, and the defect's structures were given the same moves beforehand. The valence-band top is the perfect cell's highest level, moved by r²SCAN's step from its k-point to the true top. The gap of 4.70 eV is HSE06's by our DFT code on r²SCAN's structure, plus the 0.01 eV by which relaxing widened it at the cell's k-point. These values leave out spin–orbit coupling, which narrows the ground state's gap by 0.04 eV.", "With r²SCAN, VASP also relaxed the states that are stable or nearly so in a larger supercell, of 168 atoms whose images lie 12.8 Å apart, and corrected them likewise. That changed their energies by +0.01 eV at +1 and 0.00 eV at 0. HSE06 wasn't run in that cell, and its energies at those charges are given the same changes.", "As the Fermi level rises through the gap, the defect's charge goes from +1 to 0. (+1/0) lies 4.33 eV above the valence-band top and 0.37 eV below the conduction-band bottom. No negative state was found to be stable in the gap (but no starting structure put a second electron into the first one's distortion).", "Counting from the valence-band top, the study from r²SCAN's energies, in HSE06's gap of 4.69 eV on r²SCAN's structure, has (+1/0) at 4.15 eV. That study's energy at a charge of 0 isn't plain r²SCAN's, whose self-interaction tends to spread a carrier. The trapped electron's energy is taken from its orbital, as calculated in the same structure without that carrier.", "At a charge of +1, it has 2 Ta at 1.93 to 2.05 Å, where O had 2 Ta at 1.83 to 1.99 Å. At a charge of 0, with one unpaired electron and 64% of the atoms' spin on one Ta, it has 2 Ta at 1.92 to 2.02 Å, where O had 2 Ta at 1.83 to 1.99 Å.", "The defect's own relaxation in HSE06 gained 0.01 eV at +1 and 0.01 eV at 0. With self-interaction taken out, the study in r²SCAN traps an electron 0.54 eV from the conduction-band bottom, at a charge of 0. Methods can differ by half an eV or more on such a carrier, even on one structure.", "At a charge of 0 the defect can capture a hole from the valence-band top, which frees 4.33 eV. The atoms then move, by 2.1 amu^½ Å in mass-weighted distance, and give 0.75 eV to phonons, so the emission peaks at 3.58 eV. Of that relaxation, 0.31 eV is the correction for the cell's size, mostly for the ions' polarisation beyond it. The motion and its forces are only those within the cell. By the forces that set off that motion, the phonons' mean energy is 95 meV, and so the Huang–Rhys factor is 7.9. That makes the band 0.63 eV wide at half its height in the cold, and 0.65 eV at 300 K. The two states' parabolas cross 4.3 eV up, which is the classical barrier to capture without light. Any error in HSE06's gap passes into these energies. Stiff modes rule the phonons' mean energy, so the Huang–Rhys factor is a lower bound. In our one test, HSE06 put the emission of C in GaN 0.6 eV too low.", "At a charge of −1 the extra electrons spread widely from each of the search's usual starting structures that settled in PBEsol, whose conduction band lies too low. So four distorted starting structures were relaxed again at a k-point where that band lies 0.09 eV higher. None gave a settled structure with those electrons localised in the gap. A DX centre isn't ruled out.", "The levels on the other sites are only for information, and are from r²SCAN's energies in the first supercell, counted from HSE06's valence-band top. On O3 it costs 0.37 eV more in mid-gap, and has (+1/0) at 4.29 eV. On O1 it costs 0.41 eV more in mid-gap, and has (+1/0) at 4.15 eV.", "The functionals r²SCAN, HSE06 and DD-RSH-CAM agree that this defect can turn positive (a donor level), and that it is stable at a charge of +1 and 0. A level counts here however deep it is, and needn't dope the crystal. Further charges may be stable in each. The one level that can be compared is (+1/0): r²SCAN, HSE06 and DD-RSH-CAM put it 88%, 92% and 85% of the way up their gaps, and differ by 7% of the gap. These results aren't independent: each hybrid starts from r²SCAN's structures and spins and tries no other charge, and r²SCAN takes HSE06's band edges."]}, "run_times": {"this_property": ["Our DFT code, r²SCAN single point (14 atoms, 60 k-points): 4 s on 4 vCPUs (AMD EPYC).", "Our DFT code, HSE06 single point with band energies (14 atoms, 36 k-points, bands at 7 k-points): 61 s on 16 vCPUs (AMD EPYC).", "Our DFT code, r²SCAN single point with band energies (14 atoms, 120 k-points, bands at 4 k-points): 8 s on 4 vCPUs (AMD EPYC).", "Our DFT code, r²SCAN DFPT Γ-point phonons, permittivity and Born charges with their ground state (14 atoms, 60 k-points, further k-points of its own for the field's response): 23 s on 16 vCPUs (AMD EPYC).", "pydefect, finite-size charge corrections, 43 runs: 1 to 4 s each on 4 vCPUs (AMD EPYC), summing to 74 s.", "Its runs, timed or not, include those on the perfect crystal, and the semilocal search for the defect's structures."]}}